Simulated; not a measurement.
{"formula": "Cs2PbV2O7", "space_group": "R-3m", "property": "electric field gradients and quadrupole couplings", "method": {"name": "r²SCAN", "program": "dft", "known_error": "In our tests on 74 crystals, 83 quadrupole couplings of various elements lay typically 10% from the measured ones, and within 25% four times in five, though small ones can be far off."}, "notes": ["The gradients are for atoms at rest. Vzz is the tensor's principal value of largest size. A coupling is the size of eQVzz/h, for the isotope's tabulated quadrupole moment Q (Stone, IAEA, INDC(NDS)-0833, 2021). A site's number counts its element's sites in the structure's order.", "Spin–orbit coupling is left out, which can move the gradients at and beside Pb. In our tests it moved some heavy elements' by next to nothing, and Bi's in Bi₂Se₃ by over half.", "We haven't compared a gradient at Pb with measurement, so the known error doesn't cover it.", "The remaining notes are on the crystal's structure and ground state.", "In a chromate or an alkali metal's vanadate, the gap in r²SCAN can be too wide, as four were by 15 to 23% in our tests."], "caution": "Some of these results are doubtful; see the notes after them.", "values": {"sites": {"Cs": {"Vzz_1e21_V_per_m2": 9.83, "asymmetry": 0.0, "isotope": "133Cs", "quadrupole_coupling_size_MHz": 0.816, "highest_NQR_line_MHz": 0.175}, "Pb": {"Vzz_1e21_V_per_m2": 5.98, "asymmetry": 0.0}, "V": {"Vzz_1e21_V_per_m2": 2.22, "asymmetry": 0.0, "Vzz_axis": "along c (towards a neighbouring O)", "isotope": "51V", "quadrupole_coupling_size_MHz": 2.79, "highest_NQR_line_MHz": 0.598}, "O1": {"Vzz_1e21_V_per_m2": 4.54, "asymmetry": 0.0, "isotope": "17O", "quadrupole_coupling_size_MHz": 2.81, "highest_NQR_line_MHz": 0.842}, "O2": {"Vzz_1e21_V_per_m2": -2.55, "asymmetry": 0.84, "isotope": "17O", "quadrupole_coupling_size_MHz": 1.58, "highest_NQR_line_MHz": 0.43}}}, "structure": {"cell": {"a": 6.395, "c": 22.367}, "sites": [["Cs", "6c", 0, 0, 0.2544], ["Pb", "3a", 0, 0, 0], ["V", "6c", 0, 0, 0.4201], ["O", "3b", 0, 0, 0.5], ["O", "18h", 0.1439, 0.8561, 0.6046]], "relaxed_in": "r²SCAN", "starting_structure": "a calculated one from the Alexandria database"}, "ground_state": {"method": "r²SCAN", "program": "dft", "energy_above_hull_meV_per_atom": 27, "magnetic_order": "none"}, "notes_on_the_results": {"notes": ["By Löwdin's projections, V's d orbitals hold 3.31 electrons, and dxy + dx²−y² − (dxz + dyz)/2 − dz² is +0.13, with z along the axis of Vzz. These counts move charge from anions to cations, so they compare only between sites with like neighbours, and to about 0.03 electron. A positive imbalance makes Vzz more positive, but uneven p orbitals, which aren't counted, often outweigh it.", "Where the asymmetry is near 1, Vzz's sign and axis say little."]}, "run_times": {"this_property": ["r²SCAN single point with electric field gradients (12 atoms, 196 k-points): 21 s on 4 vCPUs (Intel Xeon).", "r²SCAN single point (12 atoms, 196 k-points): 21 s on 4 vCPUs (Intel Xeon).", "Together these used 2.8 vCPU-minutes."]}}